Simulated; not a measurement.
{"formula": "CeVO4", "space_group": "I4_1/amd", "property": "relaxed structure and ground state", "method": {"name": "revPBE", "program": "dft", "in_general": "The crystal is relaxed with density functional theory in a plane-wave PAW code, using revPBE, a GGA functional, with spin. DFT starts from a learned potential's guess (PET-MAD or PET-OMat) where that lies near the starting structure, and from the starting structure too where the guess goes far. A few collinear magnetic orders are tried wherever a moment survives, and the relaxation keeps the starting symmetry unless such an order lowers it. All this is at 0 K, for perfectly ordered crystals, without zero-point energy, spin–orbit coupling, a Hubbard U or long-range dispersion forces.", "caveats": ["The ground state's runs didn't search the filling of the open d or f shell, so a state of lower energy, perhaps with a gap, may have been missed."]}, "notes": ["Ce's 4f electrons are in the valence. Functionals often place such levels poorly, and we haven't tested revPBE on them."], "values": {"volume_Å3_per_atom": 15.11, "density_g_per_cm3": 4.67, "formation_energy_eV_per_atom": -2.865, "band_gap_eV": 0.0, "magnetic_order": "ferromagnetic", "net_spin_moment_μB_per_formula_unit": 1.0, "largest_atomic_spin_moment_μB": 0.8}, "structure": {"origin_choice": 2, "cell": {"a": 7.469, "c": 6.501}, "sites": [["Ce", "4a", 0, 0.75, 0.125], ["V", "4b", 0, 0.25, 0.375], ["O", "16h", 0, 0.0708, 0.2046]], "relaxed_in": "revPBE", "starting_structure": "a measured one from the Crystallography Open Database", "before_relaxation": {"space_group": "I4_1/amd", "origin_choice": 2, "cell": {"a": 7.383, "c": 6.485}, "sites": [["Ce", "4a", 0, 0.75, 0.125], ["V", "4b", 0, 0.25, 0.375], ["O", "16h", 0, 0.0717, 0.2066]]}}, "measured": ["Measured at an unlisted temperature: a = 7.383 Å and c = 6.485 Å (Zeitschrift für Naturforschung B 45, 598, 1990; COD 7223689). The relaxed volume is 2.6% larger. In the measured cell, the relaxed fractional coordinates put every atom within 0.02 Å of its measured place."], "notes_on_the_results": {"notes": ["Relaxed CeVO₄: space group I4_1/amd, 12 atoms in the primitive cell, 15.11 Å³ per atom, 4.67 g/cm³", "Neighbours: Ce has 8 O (4 at 2.45 and 4 at 2.53 Å) [distorted CeO₈ triangular dodecahedron]. V has 4 O at 1.74 Å [VO₄ tetrahedron, angles 101 to 114°]. O has 1 V at 1.74 Å and 2 Ce at 2.45 and 2.53 Å. The shortest Ce–V distance is 3.25 Å.", "Formation energy: −2.865 eV per atom, from fcc Ce (space group Fm-3m), bcc V (space group Im-3m) and O₂ molecules.", "Magnetism: ferromagnetic, with a net moment of 1.00 μB per formula unit (μ₀M = 0.129 T). The moments within atomic spheres, whose radii are about 0.4 of each atom's shortest bond and so grow with it, are Ce 0.80, V 0.12 μB.", "This is the lowest state found from 12 collinear starts. On the structure relaxed from parallel spins, rougher runs with fewer k-points give the states these energies in meV per Ce, by the share of Ce–Ce pairs that are opposed: parallel, 0; half at 4.07 Å, +8.0; 3/4 at 4.07 Å, +9.5; 1/4 at 4.07 Å, +10.6; all at 4.07 Å, +18.1. With each relaxed and with the full k-points, the best other state lies 12.9 meV per Ce higher. The list leaves out the state without moments, which lies at +149.", "Band gap (revPBE): none, so it is a metal. The density of states at the Fermi level, averaged over about 0.1 eV, is 0.80 per eV per atom. Its spin polarisation is 99%, in favour of the majority spin. It is a half-metal: the minority spin has a gap of 3.16 eV, with the Fermi level 3.08 eV above the gap's lower edge."]}, "run_times": {"this_calculation": ["revPBE single point, 16 runs: from 2 s (12 atoms, 5×5×5 k-mesh, light settings) to 57 s (24 atoms, 48 k-points, spin-polarised, light settings) on 4 vCPUs (AMD EPYC), summing to 5.6 min.", "revPBE single point, 4 runs (spin-polarised): from 32 s to 1.7 min (both of those: 24 atoms, 64 k-points, light settings) on 16 vCPUs (AMD EPYC), summing to 4.3 min.", "revPBE relaxation, 3 runs (spin-polarised): from 27 s (12 atoms, 6×6×6 k-mesh, 7 steps) to 50 s (24 atoms, 108 k-points, 5 steps) on 16 vCPUs (AMD EPYC), summing to 2.1 min.", "revPBE single point with band energies (12 atoms, 8×8×8 k-mesh, bands at 146 k-points, spin-polarised): 31 s on 16 vCPUs (AMD EPYC).", "revPBE single point with band energies (12 atoms, 8×8×8 k-mesh, bands at 9 k-points, spin-polarised): 41 s on 4 vCPUs (AMD EPYC).", "Together these used 2.3 vCPU-hours."]}}